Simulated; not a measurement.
{"formula": "LaCu2Sb2", "space_group": "Cmcm", "property": "optical response and colour of a metal", "method": {"name": "r²SCAN", "program": "dft", "known_error": "In our tests on 21 metals, its reflectance near 633 nm missed the measured one by 4 percentage points in the median, but by 19 to 28 in copper, TiN and AuAl₂, and in an earlier test by 38 in VN."}, "notes": ["The spectrum is that of independent particles, without local fields or spin–orbit coupling. The free electrons' damping isn't calculated, but taken as 0.1 eV. The transitions between bands are smeared by 0.1 eV, and their lifetimes, which would smooth peaks and dips, are left out.", "A reflectance is a flat surface's at normal incidence, and the colour is that of its mirror reflection in daylight. They and ε are means over polarisations. The film is free-standing and has that mean ε, and the sunlight is AM1.5G. The sphere is far smaller than the wavelength, and a value for a range is a mean over photon energy.", "r²SCAN puts the filled d bands of Cu too high, so any transitions from them begin too low, in a true metal by some tenths of an eV. r²SCAN misplaces the f levels of La, so the transitions from or to them are unreliable.", "The lowest plasmon is taken as the first energy at which ε₁ rises through zero with an ε₂ under 2, or under 5 if that zero is sharp. The strongest peak of energy loss can lie far higher. Over 8 eV ε₁ often grazes zero, so the plasmon can be many eV wide, and another zero could have counted. Its energy hasn't been tested against measurement."], "values": {"unscreened_plasma_energy_of_free_electrons_eV": 4.06, "least_unscreened_plasma_energy_over_polarisations_eV": 1.35, "polarisation_of_plasmon_and_onset": "along c", "lowest_plasmon_eV": 14.21, "interband_onset_eV": null, "reflectance_percent": {"450 nm": 47, "550 nm": 46, "633 nm": 48, "650 nm": 48}, "permittivity_at_633_nm": {"ε1": 3.9, "ε2": 16}, "interband_ε2": {"0.5 eV": 45, "0.75 eV": 31, "1 eV": 20, "1.25 eV": 16, "1.5 eV": 14, "2 eV": 16, "3 eV": 15, "5 eV": 8.7}, "colour_CIELAB": {"L*": 74, "a*": 1, "b*": 0, "C*": 1}, "sunlight_absorbed_by_an_opaque_piece_percent": 46, "daylight_through_a_10_nm_film_percent": 28, "width_of_hyperbolic_range_eV": 0.28, "absorption_of_a_small_sphere_in_water_um2_per_um3": {"400 to 700 nm": 15, "700 to 1350 nm": 6.4}, "mean_interband_ε2_from_800_to_2500_nm": 24}, "structure": {"cell": {"a": 4.383, "b": 23.453, "c": 4.365}, "sites": [["La", "4c", 0, 0.1392, 0.25], ["Cu", "4c", 0, 0.5268, 0.25], ["Cu", "4c", 0, 0.9739, 0.25], ["Sb", "4c", 0, 0.4089, 0.25], ["Sb", "4c", 0, 0.7501, 0.25]], "relaxed_in": "r²SCAN", "starting_structure": "a calculated one from the Alexandria database"}, "ground_state": {"method": "r²SCAN", "program": "dft", "energy_above_hull_meV_per_atom": 53, "magnetic_order": "none"}, "notes_on_the_results": {"notes": ["The free electrons' plasma energy is 4.06 eV (4.8 along a, 1.4 along b and 5.0 along c). The plasmon is given for light polarised along c, where the crystal conducts best. That polarisation's ε₁ first rises through zero at 1.90 eV, but with an ε₂ of 14 that is too damped to count as a plasmon. The lowest zero that is sharp, or has little loss, is the plasmon at 14.21 eV.", "For light polarised along c, the ε₂ of the transitions between bands is already over 1 at 0.3 eV, the lowest energy that is looked at, so no onset is given. A clear window, in which it stays under 1 just above the plasmon, is looked for only where the plasmon lies under 5 eV.", "At 633 nm, by axis, ε is −0.13 + 14i along a, 11 + 20i along b and 0.49 + 14i along c.", "The absorption of a small sphere of it in water has no strong, clear peak between 0.5 and 5 eV, but rises to 59 μm² per μm³ by 5 eV. The sphere's plasmon needs ε₁ near −3.5 and a small ε₂.", "From 0.69 eV to 0.97 eV the crystal is hyperbolic: ε₁ is negative for one polarisation and positive for another, and in both larger in size than ε₂. The loss matters least at 0.88 eV, where ε is −33 + 33i along a, 19 + 16i along b and −32 + 30i along c. Its lower end is set by the negative ε₁, and just beyond it ε is −52 + 52i along a. Its upper end is set by the negative ε₁, and just beyond it ε is −23 + 23i along c."]}, "run_times": {"this_property": ["r²SCAN single point with independent-particle optics (10 atoms, 256 k-points, 128-point k-mesh for the optics, 169 bands, k·p interpolation between the k-points): 3.0 min on 4 vCPUs (AMD EPYC)."]}}